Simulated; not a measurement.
{"property": "XPS core-level shifts at a defect", "host": "zinc-blende ZnSe", "formula": "ZnSe", "space_group": "F-43m", "defect": "Cl on a site of Se next to an interstitial H", "symbol": "Cl_Se–H_i(0)", "charge": 0, "series": ["Core-level shifts of Cl in zinc-blende ZnSe", "Core-level shifts of the host's atoms around a guest on a site of Se next to an interstitial H in zinc-blende ZnSe"], "method": "Every value is calculated by DFT, and not measured, in the plane-wave PAW program VASP 6.6.1. The cell has 216 sites, on a lattice from r²SCAN in our DFT code, with one mean-value k-point, a cutoff of 320 eV, a finer grid for the density than usual and the PAW files Cl_GW, H, Se_GW and Zn. The start is the lowest state of this charge in an earlier search of many sites, shapes and spins, in r²SCAN and HSE06. Its relaxation is in the meta-GGA r²SCAN, as a closed shell. That state's bonds, charges and core levels are used to choose at most three atoms, within 5.5 Å of the defect. On that structure, r²SCAN, the screened hybrid HSE06 and the GGA PBEsol give each one's binding energy as the difference of two total energies (ΔSCF), without and with a whole core hole. Its electron leaves the cell, the valence electrons relax, and the atoms and the other core electrons are held. The hole has no spin, and there is no spin–orbit coupling. Such an energy holds a constant of the PAW file, so only its shift is given, from a reference in the same supercell. Our own code aligns each cell with the perfect one by its far atoms' core levels, and takes out the potential of a charged defect's images, as Kumagai and Oba's point charges (Phys. Rev. B 89, 195205) in the crystal's calculated static permittivity. Bader charges are from critic2, with the smooth valence density summed in the whole density's basins, so they can differ from all-electron ones. The warm-ups start from neutral atoms' density, which in a charged cell draws a harmless warning from VASP's mixer (BRMIX).", "definitions": "A positive shift is to a higher binding energy. It's that between two peaks of one sample, with one Fermi level, in the limit of few defects. A defect that moves the Fermi level also moves all the peaks together, which isn't counted. A charged defect's own potential is counted, with no screening by free carriers or by a nearby defect of the other sign. The initial-state part is from the Kohn–Sham core level in the ground state, and the screening part is the rest, which is negative where the electrons screen the hole better than at the reference. The final state is the one that an SCF with a closed shell reached, and there are no satellites, widths or intensities. Few atoms lie beside a dilute defect, so a shift doesn't show that its peak could be seen. A small v is a vacancy.", "lab_check": "This method missed its lab check, whose mark was a mean miss of 25%. On 36 shifts of a host's atom with one or two known bonds changed, r²SCAN's mean miss was 0.63 eV, or 56% of the measured shifts' mean size (59% in HSE06 and 52% in PBEsol). Of the 34 that were measured at 0.3 eV or more, it gave 33 the right sign and 1 almost no shift, but it gave the smaller shift of Si–H in silicon the wrong sign. All are lines of O, C, Si, Ge or As, so no metal's line was checked, and none was measured at a lone defect in a bulk crystal. They are of the same bond at a surface, at an interface or in a film, where its strain, screening and charge differ. Our shift was too large in 13 of the 14 where our defect was charged (mostly O–H), and too small in 15 of the 22 where it was neutral. On 6 shifts between two forms of a guest, mostly in heavily doped or implanted samples, r²SCAN's mean miss was 2.55 eV (89%), with every sign right. Most of that miss is from two shifts in SiO₂ between forms of opposite charge, which it made about 2.5 times too large.", "known_error": "In our tests in r²SCAN, a cell about twice as large moved 35 shifts at 16 charged defects by a mean 0.02 eV (1.5% of their mean size) and at most 0.08, and 12 shifts at 6 neutral ones by a mean 0.04 eV (6%) and at most 0.15, at a deep defect in silicon. A cutoff of 600 eV with harder PAW files for the light elements moved 20 shifts by a mean 0.01 eV (0.7%). Like atoms' core levels in the perfect cells differ by up to 0.04 eV, and mostly by under 0.01, so a shift of under 0.1 eV means little. Searching 61 defects again, with three times the random moves, found a lower state at 7 of their 183 stable charges (4%).", "notes": ["H has no core level."], "lines": [{"line": "Cl 2p", "atom": "Cl1", "which": "the defect's own Cl", "neighbours_in_r²SCAN": "4 Zn at 2.37 to 2.94 Å", "Bader_charge_in_r²SCAN_e": -0.68, "against": "the line of Cl_Se(+1) in the same crystal", "shift_eV": {"r²SCAN": -0.97, "HSE06": -0.99, "PBEsol": -0.91}, "agreement_between_methods": "The three methods agree on the sign. They span 0.08 eV, or 8% of their mean size.", "parts_in_r²SCAN_eV": {"initial_state": -1.12, "screening": 0.15}, "alignment_and_images_included_in_r²SCAN_eV": -0.24, "reference_sites_in_r²SCAN": [{"neighbours": "4 Zn at 2.62 to 2.63 Å", "Bader_charge_e": -0.67}]}, {"line": "Zn 2p", "atom": "Zn3", "which": "the Zn whose bonds the defect changes most, or one of several such, which is on or near a site of its own, 1.7 Å from the nearest part of the defect", "neighbours_in_r²SCAN": "1 H at 1.69 Å, 3 Se at 2.44 to 2.63 Å and 1 Cl at 2.94 Å", "Bader_charge_in_r²SCAN_e": 0.85, "against": "the line of Zn in the perfect crystal", "shift_eV": {"r²SCAN": -0.07, "HSE06": -0.05, "PBEsol": -0.09}, "agreement_between_methods": "The three methods agree that it's within 0.1 eV of zero. They span 0.04 eV.", "parts_in_r²SCAN_eV": {"initial_state": -0.12, "screening": 0.05}, "alignment_and_images_included_in_r²SCAN_eV": 0.0, "reference_sites_in_r²SCAN": [{"neighbours": "4 Se at 2.45 Å", "Bader_charge_e": 0.8}]}, {"line": "Se 3d", "atom": "Se18", "which": "of the Se at and around the defect, the one with the largest initial-state shift, which is on or near a site of its own, 4.0 Å from the nearest part of the defect", "neighbours_in_r²SCAN": "4 Zn at 2.44 to 2.47 Å", "Bader_charge_in_r²SCAN_e": -0.8, "against": "the line of Se in the perfect crystal", "shift_eV": {"r²SCAN": 0.11, "HSE06": 0.11, "PBEsol": 0.09}, "agreement_between_methods": "The three methods don't settle the sign, as at least one is within 0.1 eV of zero. They span 0.02 eV, or 19% of their mean size.", "parts_in_r²SCAN_eV": {"initial_state": 0.1, "screening": 0.01}, "alignment_and_images_included_in_r²SCAN_eV": 0.0, "reference_sites_in_r²SCAN": [{"neighbours": "4 Zn at 2.45 Å", "Bader_charge_e": -0.8}]}], "structure_in_r²SCAN": {"shape": "One Cl lies 0.71 Å from a 4-fold site of Se, with 4 Zn at 2.37 to 2.94 Å and 1 H at 2.61 Å. One H lies between the sites, with 2 Zn at 1.69 to 1.70 Å. Those two atoms are 2.61 Å apart.", "largest_force_eV_per_Å": 0.02, "triplet_above_the_closed_shell_at_this_structure_and_k_point_eV": 2.41, "nearest_and_most_shifted_atoms": {"columns": "atom, x, y and z (Å from the defect's middle), Bader charge (e), and initial-state shift (eV; Cl 2p, Se 3d and Zn 2p) from its own site in the perfect crystal, or for one of the defect's own atoms from its reference", "rows": ["Cl1 -0.004 0.002 -1.307 -0.68 -1.12", "H2 0.004 -0.002 1.307 -0.42 –", "Zn3 1.189 -1.193 1.102 +0.85 -0.12", "Zn4 -1.191 1.185 1.095 +0.85 -0.12", "Zn5 1.532 1.526 -2.275 +0.86 +0.09", "Zn6 -1.526 -1.536 -2.276 +0.86 +0.09", "Se7 0.053 2.901 2.308 -0.79 -0.08", "Se8 -2.903 -0.057 2.309 -0.79 -0.08", "Se9 2.914 0.043 2.310 -0.79 -0.09", "Se10 -0.045 -2.917 2.309 -0.79 -0.09", "Zn11 1.463 1.452 3.691 +0.80 -0.07", "Zn12 -1.451 -1.465 3.694 +0.80 -0.06", "Se13 -2.891 0.013 -3.518 -0.79 +0.02", "Se14 -0.014 2.892 -3.517 -0.79 +0.02", "Se15 2.899 -0.022 -3.514 -0.79 +0.01", "Se16 0.022 -2.900 -3.516 -0.79 +0.02", "Se17 -2.795 -2.804 -0.617 -0.80 +0.10", "Se18 2.803 2.793 -0.616 -0.80 +0.10"]}, "references": {"Cl_Se(+1)": "One Cl lies on a 4-fold site of Se, with 4 Zn at 2.62 to 2.63 Å."}, "primitive_cell_Å": ["2.8333 -2.8333 0.0000", "-2.8333 0.0000 -2.8333", "2.8333 2.8333 0.0000"], "supercell_matrix": [[-3, 0, 3], [-3, 0, -3], [-3, -6, -3]], "nearest_image_Å": 17}, "run_times": ["r²SCAN relaxation in VASP, with core levels and a triplet's single point, 2 runs (216 to 217 atoms): 1,691 to 2,210 s each on 16 vCPUs (AMD EPYC, Intel Xeon).", "r²SCAN relaxation of the perfect cell in VASP, with core levels (216 atoms): 1,270 s on 16 vCPUs (AMD EPYC).", "r²SCAN single point in VASP, and its Bader charges in critic2, 3 runs (216 to 217 atoms): 962 to 1,444 s each on 16 vCPUs (AMD EPYC).", "r²SCAN single points without a core hole and with each, in VASP, from a semilocal warm-up, 4 runs (216 to 217 atoms): 1,303 to 4,475 s each on 16 vCPUs (AMD EPYC, Intel Xeon).", "HSE06 single point without a core hole, in VASP, from a semilocal warm-up, 3 runs (216 to 217 atoms): 5,213 to 6,090 s each on 16 vCPUs (Intel Xeon).", "HSE06 single point with a core hole, in VASP, from a semilocal warm-up, 6 runs (216 to 217 atoms): 4,459 to 6,619 s each on 16 vCPUs (AMD EPYC, Intel Xeon).", "PBEsol single points without a core hole and with each, in VASP, from a semilocal warm-up, 4 runs (216 to 217 atoms): 709 to 4,815 s each on 16 vCPUs (AMD EPYC, Intel Xeon).", "PBEsol single point without a core hole, in VASP, from a semilocal warm-up (216 atoms): 450 s on 16 vCPUs (AMD EPYC)."]}